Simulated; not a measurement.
{"formula": "Pd6SnAs", "space_group": "P4/mmm", "property": "Mössbauer parameters", "of": {"nucleus": "119Sn"}, "method": {"name": "r²SCAN", "program": "dft", "known_error": "In our tests its isomer shifts missed 27 measured ones by 0.12 mm/s on average, and its splittings were typically a quarter off, and too large for tin(II)."}, "notes": ["The parameters are for atoms at rest. Velocities are for the γ ray of 23.87 keV. The splitting has the sign of eQVzz, for the excited level's tabulated quadrupole moment Q of −132 mb (Stone, IAEA, INDC(NDS)-0833, 2021).", "The isomer shift is against CaSnO₃ or SnO₂, from the density at the nucleus by a straight line that is fitted to the measured shifts of 27 sites. How well it ranks similar crystals hasn't been tested.", "Spin–orbit coupling is left out, which can move the gradients at and beside Sn. In our tests it moved some heavy elements' by next to nothing, and Bi's in Bi₂Se₃ by over half."], "structure": {"cell": {"a": 3.969, "c": 7.914}, "sites": [["Pd", "1a", 0, 0, 0], ["Pd", "1b", 0, 0, 0.5], ["Pd", "4i", 0, 0.5, 0.2549], ["Sn", "1c", 0.5, 0.5, 0], ["As", "1d", 0.5, 0.5, 0.5]], "relaxed_in": "r²SCAN", "starting_structure": "a calculated one from the Alexandria database"}, "values": {"sites": {"Sn": {"isomer_shift_mm_per_s": 1.68, "quadrupole_splitting_mm_per_s": 0.02, "Vzz_1e21_V_per_m2": -0.28, "asymmetry": 0, "Vzz_axis": "along c"}}}, "ground_state": {"method": "r²SCAN", "program": "dft", "energy_above_hull_meV_per_atom": 105, "magnetic_order": "none"}, "notes_on_the_results": {"notes": ["By Löwdin's projections, Sn's valence shell holds 1.42 s and 2.48 p electrons, of which the p orbital along the axis of Vzz holds 0.83 electrons, and the two across it 0.82 each on average. These counts move charge from anions to cations, so they compare only between sites with like neighbours, and to about 0.03 electron. In our tests an imbalance of under 0.2 electron followed the gradient poorly. In a few test crystals an s electron was worth about +3.6 mm/s of shift, and a p electron −0.4."]}, "run_times": {"this_property": ["r²SCAN single point with electric field gradients (8 atoms, 3,150 k-points): 17 s on 16 vCPUs (AMD EPYC).", "r²SCAN single point with electric field gradients (8 atoms, 1,536 k-points): 33 s on 4 vCPUs (AMD EPYC).", "r²SCAN single point (8 atoms, 810 k-points): 26 s on 4 vCPUs (AMD EPYC).", "Together these used 8.5 vCPU-minutes."]}}